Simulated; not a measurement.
{"formula": "Hf2ZrFe2Pd2As4", "space_group": "Pm", "property": "magnetic ground state among collinear orders", "method": {"name": "r²SCAN", "program": "dft", "known_error": "On metals of V to Ni other than oxides and halides in our tests, it told rightly whether a magnet has a net moment or is an antiferromagnet in 82 of 96, made strong magnets' net moments 14% too large on average, and gave moments to 13 of 22 that have no magnetic order. Its competing phases and elements may have used any of our builds. Put on one zero, their energies agreed within 0.13 meV per atom in nine of ten, but about one magnetic run in fifty ended in another state."}, "notes": ["The moments are spins alone, and a site's is that within a sphere whose radius is about 0.4 of its atom's shortest bond.", "A label such as Hf1 counts that element's sites, in the structure's order.", "The values with spin–orbit coupling rest on a further run, with no atom moved and the spins started along c. All the others leave it out.", "Moments that are too large can reverse the polarisation's sign, as they do in iron.", "r²SCAN puts the magnetic metals Cr, Fe and Co too low in energy beside many of their compounds, so one that has been made can seem unstable, most of all where that element is among its competing phases.", "In our tests r²SCAN made most magnetic metals' net moments too large, a few by over half. A weak moment can be several times too large, and even a large one may not be real."], "caution": "Some of these results are doubtful; see the notes after them.", "values": {"magnetic_order": "ferromagnetic", "kind_of_order_is_decided_in_this_method": true, "net_moment_μB_per_formula_unit": 4.14, "magnetisation_T": 0.25, "site_moments_μB": {"Hf1": -0.06, "Hf2": -0.12, "Zr": -0.18, "Fe1": 2.48, "Fe2": 2.48}, "spin_polarisation_at_fermi_level_percent": -47, "with_spin_orbit": {"sizes_of_spin_moments_μB": {"Zr": 0.18, "Fe": 2.47}, "net_spin_moment_μB_per_formula_unit": 4.13}, "without_it_on_the_same_k_points": {"sizes_of_spin_moments_μB": {"Zr": 0.18, "Fe": 2.47}, "net_spin_moment_μB_per_formula_unit": 4.13}, "list_of_orders": [{"order": "parallel spins", "energy_meV_per_magnetic_atom": 0}, {"order": "spins opposed in none of the Fe1–Fe2 pairs at 2.47 Å, none at 5.54 Å and half at 7.37 Å", "energy_meV_per_magnetic_atom": 18.2}, {"order": "spins opposed in none of the Fe1–Fe2 pairs at 2.47 Å, all at 5.54 Å and none at 7.37 Å", "energy_meV_per_magnetic_atom": 18.6}, {"order": "spins opposed in none of the Fe1–Fe2 pairs at 2.47 Å, none at 5.54 Å and all at 7.37 Å", "energy_meV_per_magnetic_atom": 30}, {"order": "spins opposed in all of the Fe1–Fe2 pairs at 2.47 Å, none at 5.54 Å and all at 7.37 Å", "energy_meV_per_magnetic_atom": 403}]}, "structure": {"cell": {"a": 6.575, "b": 3.831, "c": 7.585, "beta": 88.5}, "sites": [["Hf", "1a", 0, 0, 0], ["Hf", "1b", 0.4153, 0.5, 0.5024], ["Zr", "1a", 0.5055, 0, 0.1369], ["Fe", "1a", 0.5654, 0, 0.7782], ["Fe", "1b", 0.3466, 0.5, 0.8642], ["Pd", "1a", 0.1011, 0, 0.3829], ["Pd", "1b", 0.8027, 0.5, 0.2582], ["As", "1a", 0.1944, 0, 0.698], ["As", "1a", 0.7082, 0, 0.4717], ["As", "1b", 0.2123, 0.5, 0.1761], ["As", "1b", 0.7263, 0.5, 0.9186]], "relaxed_in": "r²SCAN", "starting_structure": "a calculated one from the Open Quantum Materials Database"}, "ground_state": {"method": "r²SCAN", "program": "dft", "energy_above_hull_meV_per_atom": 49}, "notes_on_the_results": {"notes": ["By their coarse meshes of k-points, the list's energies can be several meV off.", "The polarisation is averaged over about 0.1 eV, and is negative since it favours the minority spin.", "This is the lowest state found from 14 collinear starts. The list's distances and energies, per Fe, are from rougher runs with fewer k-points, on the structure relaxed from parallel spins. With the two compared states relaxed and with the full k-points, the best other state (spins opposed in none of the pairs at 2.47 Å, all at 5.54 Å and none at 7.37 Å) lies 17.2 meV per Fe higher. The list leaves out further states, from +42 up."]}}